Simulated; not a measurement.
{"formula": "TaCoNiPt", "space_group": "Pmmm", "property": "plasma frequency and Fermi velocity", "method": {"name": "r²SCAN", "program": "The DFT code and BoltzTraP2 26.3.1", "known_error": "In our tests on 28 metals, its plasma frequencies missed the measured ones by 13% in the median and were mostly too high, most of all in the magnets Fe and FeSn, at 1.7 and 2.6 times the measured."}, "notes": ["BoltzTraP2 interpolated the bands from 819 irreducible k-points. The sums over the Fermi surface are at 300 K, without spin–orbit coupling. The plasma frequency is Drude's, unscreened. All electrons are taken to have one mean free path λ, which isn't calculated. Correlations that make electrons heavier are left out.", "These are the figures of the magnetic order that is given, and can change much with that order.", "The remaining notes are on the crystal's structure and ground state.", "r²SCAN puts the magnetic metals Cr, Fe and Co too low in energy beside many of their compounds, so one that has been made can seem unstable, most of all where that element is among its competing phases."], "caution": "The crystal's structure or ground state is in some doubt; see the notes after the results.", "values": {"plasma_frequency_eV": 2.76, "rms_fermi_velocity_1e5_m_per_s": 4.59, "resistivity_times_mean_free_path_1e-16_ohm_m2": 34.5, "lowest_plasma_frequency_eV": 2.55, "highest_plasma_frequency_eV": 3.01, "resistivity_times_mean_free_path_along_best_axis_1e-16_ohm_m2": 30.5, "resistivity_times_mean_free_path_along_worst_axis_1e-16_ohm_m2": 38.6}, "structure": {"cell": {"a": 3.639, "b": 3.742, "c": 3.877}, "sites": [["Ta", "1a", 0, 0, 0], ["Co", "1f", 0.5, 0.5, 0], ["Ni", "1d", 0.5, 0, 0.5], ["Pt", "1g", 0, 0.5, 0.5]], "relaxed_in": "r²SCAN", "starting_structure": "a calculated one from the Alexandria database"}, "ground_state": {"method": "r²SCAN", "program": "dft", "energy_above_hull_meV_per_atom": 55, "magnetic_order": "antiferromagnetic"}, "notes_on_the_results": {"notes": ["The plasma frequency is 3.01 eV along c, 2.69 along a and 2.55 along b, with a root mean square of 2.76. On their own k-mesh, these sums have 0.18 states per eV and atom at the Fermi level.", "The resistivity times λ is 30.5 × 10⁻¹⁶ Ω m² along c, 35.3 along a and 38.6 along b, with a harmonic mean of 34.5.", "The remaining notes are on the crystal's structure and ground state.", "DFT often gives a metal weak moments that the real one lacks, so this one's may not be real."]}, "run_times": {"this_property": ["r²SCAN single point with band energies, 6 runs (8 atoms, 1,944 k-points, spin-polarised): from 34 s (bands at 124 k-points) to 41 s (bands at 410 k-points) on 16 vCPUs (AMD EPYC), summing to 3.8 min.", "BoltzTraP2, band interpolation and Boltzmann transport, 3 runs (8 atoms, 16 bands): from 6 s (124 irreducible k-points) to 15 s (819 irreducible k-points) on 4 vCPUs (AMD EPYC), summing to 31 s.", "Together these used 62 vCPU-minutes."]}}